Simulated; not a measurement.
{"formula": "Pd3VTe4", "space_group": "R3m", "property": "electric field gradients and quadrupole couplings", "method": {"name": "r²SCAN+rVV10", "program": "our DFT code", "known_error": "In our tests on 74 crystals, 83 quadrupole couplings of various elements lay typically 10% from the measured ones, and within 25% four times in five, though small ones can be far off."}, "notes": ["The gradients are for atoms at rest. Vzz is the tensor's principal value of largest size. A coupling is the size of eQVzz/h, for the isotope's tabulated quadrupole moment Q (Stone, IAEA, INDC(NDS)-0833, 2021). A site's number counts its element's sites in the structure's order.", "Spin–orbit coupling is left out, which can move the gradients at and beside Te. In our tests it moved some heavy elements' by next to nothing, and Bi's in Bi₂Se₃ by over half.", "The gradient at Pd is what is left of large parts that cancel. In our repeats of gradients over 0.3 × 10²¹ V/m² that passed our other checks, our DFT code's and VASP's sizes differed by over a quarter at 3 of 36 sites of Pd and 12 of 55 of Pt."], "caution": "Some of these results are doubtful; see the notes after them.", "structure": {"cell": {"a": 7.933, "c": 11.665}, "sites": [["Pd", "9b", 0.1528, 0.8472, 0], ["V", "3a", 0, 0, 0.186], ["Te", "3a", 0, 0, 0.4065], ["Te", "9b", 0.1573, 0.8427, 0.7762]], "relaxed_in": "r²SCAN+rVV10", "starting_structure": "a calculated one from the Alexandria database"}, "values": {"sites": {"Pd": {"Vzz_1e21_V_per_m2": -5.46, "asymmetry": 0.92, "isotope": "105Pd", "quadrupole_coupling_size_MHz": 87.1, "highest_NQR_line_MHz": 23.4}, "V": {"Vzz_1e21_V_per_m2": -3.6, "asymmetry": 0.0, "Vzz_axis": "along c (towards a neighbouring Te)", "isotope": "51V", "quadrupole_coupling_size_MHz": 4.53, "highest_NQR_line_MHz": 0.97}, "Te1": {"Vzz_1e21_V_per_m2": -37.7, "asymmetry": 0.0}, "Te2": {"Vzz_1e21_V_per_m2": -22.0, "asymmetry": 0.41}}}, "ground_state": {"method": "r²SCAN+rVV10", "program": "our DFT code", "energy_above_hull_meV_per_atom": 138, "magnetic_order": "none"}, "notes_on_the_results": {"notes": ["By Löwdin's projections, V's d orbitals hold 4.00 electrons, and dxy + dx²−y² − (dxz + dyz)/2 − dz² is −0.21, with z along the axis of Vzz. These counts move charge from anions to cations, so they compare only between sites with like neighbours, and to about 0.03 electron. A positive imbalance makes Vzz more positive, but uneven p orbitals, which aren't counted, often outweigh it.", "At Pd, Te1 and Te2, a coarser mesh of k-points may change the gradient by up to a quarter, or by 0.04 × 10²¹ V/m² where it is small.", "Where the asymmetry is near 1, Vzz's sign and axis say little."]}, "run_times": {"this_property": ["Our DFT code, r²SCAN+rVV10 single point with electric field gradients, 2 runs (8 atoms): 17 s (832 k-points) and 33 s (2,160 k-points) on 16 vCPUs (AMD EPYC).", "Our DFT code, r²SCAN+rVV10 single point (8 atoms, 500 k-points): 44 s on 4 vCPUs (AMD EPYC).", "Together these used 16 vCPU-minutes."]}}